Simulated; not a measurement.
{"formula": "KCuHg2Br6", "space_group": "P1", "property": "electric field gradients and quadrupole couplings", "method": {"name": "r²SCAN+rVV10", "program": "dft", "known_error": "These runs use's own PAW data, which differ from the ground state's."}, "notes": ["The gradients are for atoms at rest. Vzz is the tensor's principal value of largest size. A coupling is the size of eQVzz/h, for the isotope's tabulated quadrupole moment Q (Stone, IAEA, INDC(NDS)-0833, 2021). A site's number counts its element's sites in the structure's order.", "Spin–orbit coupling is left out, which can move the gradients at and beside Hg. In our tests it moved some heavy elements' by next to nothing, and Bi's in Bi₂Se₃ by over half.", "The remaining notes are on the crystal's structure and ground state.", "r²SCAN binds monovalent Cu in halides too weakly against divalent Cu and the metal, by 0.3 to 0.5 eV for each Cu atom in our tests against measurement. So it makes the real CuCl, CuBr and CuI unstable, and halides with less Cu too stable.", "r²SCAN+rVV10 puts Cu's and Ag's filled d levels too high, so such a compound's gap is typically 1 to 2 eV too narrow, and can close."], "caution": "Some of these results are doubtful; see the notes after them.", "values": {"sites": {"K": {"Vzz_1e21_V_per_m2": 0.78, "asymmetry": 0.6, "isotope": "39K", "quadrupole_coupling_size_MHz": 1.14, "highest_NQR_line_MHz": 0.603}, "Cu": {"Vzz_1e21_V_per_m2": 2.37, "asymmetry": 0.88, "isotope": "63Cu", "quadrupole_coupling_size_MHz": 12.6, "highest_NQR_line_MHz": 7.08}, "Hg1": {"Vzz_1e21_V_per_m2": -26.4, "asymmetry": 0.32, "Vzz_axis": "towards a neighbouring Br", "isotope": "201Hg", "quadrupole_coupling_size_MHz": 247, "highest_NQR_line_MHz": 126}, "Hg2": {"Vzz_1e21_V_per_m2": -44.6, "asymmetry": 0.23, "Vzz_axis": "towards a neighbouring Br", "isotope": "201Hg", "quadrupole_coupling_size_MHz": 417, "highest_NQR_line_MHz": 210}, "Br1": {"Vzz_1e21_V_per_m2": 32.4, "asymmetry": 0.45, "isotope": "79Br", "quadrupole_coupling_size_MHz": 242, "highest_NQR_line_MHz": 125}, "Br2": {"Vzz_1e21_V_per_m2": 21.9, "asymmetry": 0.8, "isotope": "79Br", "quadrupole_coupling_size_MHz": 164, "highest_NQR_line_MHz": 90.1}, "Br3": {"Vzz_1e21_V_per_m2": 13.2, "asymmetry": 0.36, "isotope": "79Br", "quadrupole_coupling_size_MHz": 98.7, "highest_NQR_line_MHz": 50.4}, "Br4": {"Vzz_1e21_V_per_m2": 49.7, "asymmetry": 0.16, "isotope": "79Br", "quadrupole_coupling_size_MHz": 371, "highest_NQR_line_MHz": 186}, "Br5": {"Vzz_1e21_V_per_m2": 40.9, "asymmetry": 0.5, "isotope": "79Br", "quadrupole_coupling_size_MHz": 305, "highest_NQR_line_MHz": 159}, "Br6": {"Vzz_1e21_V_per_m2": 35.9, "asymmetry": 0.45, "isotope": "79Br", "quadrupole_coupling_size_MHz": 268, "highest_NQR_line_MHz": 138}}}, "structure": {"cell": {"a": 6.989, "b": 7.299, "c": 7.397, "alpha": 115.49, "beta": 99.38, "gamma": 102.51}, "sites": [["K", "1a", 0, 0, 0], ["Cu", "1a", 0.2838, 0.8093, 0.437], ["Hg", "1a", 0.3452, 0.4947, 0.7706], ["Hg", "1a", 0.6211, 0.4808, 0.2957], ["Br", "1a", 0.0949, 0.6371, 0.6121], ["Br", "1a", 0.1451, 0.0795, 0.4645], ["Br", "1a", 0.1946, 0.484, 0.0961], ["Br", "1a", 0.5653, 0.09, 0.1282], ["Br", "1a", 0.6439, 0.8536, 0.5555], ["Br", "1a", 0.7129, 0.5347, 0.93]], "relaxed_in": "r²SCAN+rVV10", "starting_structure": "a calculated one from the Alexandria database"}, "ground_state": {"method": "r²SCAN+rVV10", "program": "dft", "energy_above_hull_meV_per_atom": 52, "magnetic_order": "none"}, "notes_on_the_results": {"notes": ["We haven't compared a gradient at Hg1 and Hg2 with measurement, so the known error doesn't cover it.", "Where the asymmetry is near 1, Vzz's sign and axis say little.", "The remaining notes are on the crystal's structure and ground state.", "The crystal's relaxation moved far from the starting structure."]}, "run_times": {"this_property": ["r²SCAN+rVV10 single point with electric field gradients (10 atoms, 140 k-points): 80 s on 4 vCPUs (Intel Xeon)."]}}